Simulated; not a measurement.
{"formula": "Ca3Zn3Si", "space_group": "C2/m", "property": "electric field gradients and quadrupole couplings", "method": {"name": "r²SCAN", "program": "dft", "known_error": "In our tests on 74 crystals, 83 quadrupole couplings of various elements lay typically 10% from the measured ones, and within 25% four times in five, though small ones can be far off."}, "notes": ["The gradients are for atoms at rest. Vzz is the tensor's principal value of largest size. A coupling is the size of eQVzz/h, for the isotope's tabulated quadrupole moment Q (Stone, IAEA, INDC(NDS)-0833, 2021). A site's number counts its element's sites in the structure's order."], "caution": "Some of these results are doubtful; see the notes after them.", "structure": {"cell": {"a": 10.655, "b": 4.272, "c": 15.043, "beta": 108.4}, "sites": [["Ca", "4i", 0.043, 0, 0.392], ["Ca", "4i", 0.1033, 0, 0.9184], ["Ca", "4i", 0.2609, 0, 0.2376], ["Zn", "4i", 0.3598, 0, 0.4628], ["Zn", "4i", 0.401, 0, 0.9228], ["Zn", "4i", 0.4409, 0, 0.7633], ["Si", "4i", 0.2518, 0, 0.6107]], "relaxed_in": "r²SCAN", "starting_structure": "a calculated one from the Alexandria database"}, "values": {"sites": {"Ca1": {"Vzz_1e21_V_per_m2": 1.02, "asymmetry": 0.18, "isotope": "43Ca", "quadrupole_coupling_size_MHz": 1.0, "highest_NQR_line_MHz": 0.214}, "Ca2": {"Vzz_1e21_V_per_m2": 0.8, "asymmetry": 0.89, "isotope": "43Ca", "quadrupole_coupling_size_MHz": 0.787, "highest_NQR_line_MHz": 0.154}, "Ca3": {"Vzz_1e21_V_per_m2": 0.59, "asymmetry": 0.85, "isotope": "43Ca", "quadrupole_coupling_size_MHz": 0.581, "highest_NQR_line_MHz": 0.115}, "Zn1": {"Vzz_1e21_V_per_m2": 3.8, "asymmetry": 0.4, "Vzz_axis": "towards a neighbouring Si", "isotope": "67Zn", "quadrupole_coupling_size_MHz": 11.2, "highest_NQR_line_MHz": 3.26}, "Zn2": {"Vzz_1e21_V_per_m2": -7.35, "asymmetry": 0.17, "Vzz_axis": "at 42° to its shortest bond (to Zn)", "isotope": "67Zn", "quadrupole_coupling_size_MHz": 21.7, "highest_NQR_line_MHz": 6.47}, "Zn3": {"Vzz_1e21_V_per_m2": -4.33, "asymmetry": 0.7, "Vzz_axis": "towards a neighbouring Si", "isotope": "67Zn", "quadrupole_coupling_size_MHz": 12.8, "highest_NQR_line_MHz": 3.55}, "Si": {"Vzz_1e21_V_per_m2": -1.08, "asymmetry": 0.41}}}, "ground_state": {"method": "r²SCAN", "program": "dft", "energy_above_hull_meV_per_atom": 67, "magnetic_order": "none"}, "notes_on_the_results": {"notes": ["At Ca1, Ca2, Ca3 and Si, a coarser mesh of k-points may change the gradient by up to a quarter, or by 0.04 × 10²¹ V/m² where it is small.", "Where the asymmetry is near 1, Vzz's sign and axis say little."]}, "run_times": {"this_property": ["r²SCAN single point with electric field gradients, 2 runs (14 atoms): 14 s (288 k-points) and 27 s (720 k-points) on 16 vCPUs (AMD EPYC)."]}}